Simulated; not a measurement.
{"formula": "AgZr4Se8", "space_group": "R-3m", "property": "orbital make-up of the electronic states", "method": {"name": "r²SCAN+rVV10, with Löwdin's projections of the states", "program": "our DFT code", "known_error": "In our tests on 61 crystals, our DFT code and VASP agreed within 0.05 eV on a centre and 1 point on a share nine times in ten, but another choice of orbitals often changes a share by 10 to 60% of itself, and typically moves a centre by 0.1 eV, or by 0.3 for an early metal's d and 0.7 for a metal's p."}, "notes": ["Our DFT code projects the states on free atoms' orbitals, made orthogonal by Löwdin's method, and our own script averages over energy, so counts and shares are approximate.", "A shell's centre is the mean energy of the middle 80% of its filled states, over all its element's atoms, and its marks are the means around their 10% and 90% points. Its count includes its share of the bonds, so a formally empty shell has one too.", "Energies are from the Fermi level, and states are counted down to −12 eV, or −17 for Zr 4d and Se 4p. A shell may have gaps between its marks, so its centre is a mean and needn't be a level. Weight in a distant band can pull a mark far out, and the centre too.", "Densities of states are of both spins, and are converged to about 5%, except beside narrow peaks and in dips. Those at the Fermi level are averaged over about 0.1 eV, so beside a steep edge they take in its tail.", "The rest of the states lies in shells that aren't named, such as most elements' outer s, or in no orbital, as between the atoms. Most metals' empty p shells aren't projected on, so their neighbours' counts and shares take in part of that weight.", "These states are calculated without spin–orbit coupling, which would split Se 4p."], "structure": {"cell": {"a": 7.566, "c": 19.961}, "sites": [["Ag", "3a", 0, 0, 0], ["Zr", "3b", 0, 0, 0.5], ["Zr", "9d", 0.5, 0, 0.5], ["Se", "6c", 0, 0, 0.2461], ["Se", "18h", 0.1649, 0.8351, 0.5799]], "relaxed_in": "r²SCAN+rVV10", "starting_structure": "a calculated one from the Alexandria database"}, "values": {"filled_shells": {"Ag 4d": {"electrons_per_atom": 9.8, "centre_eV": -4.28, "lower_mark_eV": -5.3, "upper_mark_eV": -2.4}, "Zr 4d": {"electrons_per_atom": 2.7, "centre_eV": null, "lower_mark_eV": null, "upper_mark_eV": -1.4}, "Se 4p": {"electrons_per_atom": 4.6, "centre_eV": -3.52, "lower_mark_eV": -5.2, "upper_mark_eV": -1.9}}, "states_at_the_fermi_level_per_eV_per_atom": 0.38, "mean_states_per_eV_per_atom_in_ranges_from_the_fermi_level": {"−1.5 to 0 eV": 0.13, "−0.3 to 0 eV": 0.25, "0 to 0.3 eV": 0.44, "0 to 1.5 eV": 0.58}, "shares_at_the_fermi_level_percent": {"Zr 4d": 76, "Se 4p": 17, "Ag 4d": 1, "the rest": 7}, "states_at_the_fermi_level_per_eV_per_atom_of_its_element": {"Ag 4d": 0.036, "Zr 4d": 0.95, "Se 4p": 0.1}}, "ground_state": {"method": "r²SCAN+rVV10", "program": "our DFT code", "energy_above_hull_meV_per_atom": 65, "magnetic_order": "none"}, "notes_on_the_results": {"notes": ["Part of Zr 4d lies far down, among the s bands, which pull its lower mark down to −9.7 eV, and can pull its centre too, which comes out at −3.86 eV, so neither is given as a value.", "Within 1.5 eV of the Fermi level the density of states, per eV and atom and averaged over about 0.1 eV, is highest (0.81) at +0.65 eV. Unaveraged, it is under 0.002, as in a gap or a very light band, from about −0.88 to −0.43 eV.", "The remaining notes are on the crystal's structure and ground state.", "The ground state's Fermi level lies about 0.4 eV above a gap of about 0.4 eV, with 1 electron between them for every 13 atoms."]}, "run_times": {"this_property": ["Our DFT code, r²SCAN+rVV10 single point with density of states (13 atoms, 6×6×6 k-mesh, 11×11×11 k-mesh for the density of states): 51 s on 16 vCPUs (Intel Xeon)."]}}